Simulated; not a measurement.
{"material": "Cmcm ZrSi(010) on R-3m SrSn₂As₂(0001)", "family": "joints between two conductors", "design": {"substrate": "SrSn2As2", "film": "ZrSi", "fit": 1}, "method": "One abrupt interface between two stoichiometric slabs in vacuum, at 0 K, with the film strained to the substrate. Indices are on the axes of each space group's standard setting. Each crystal was relaxed beforehand in r²SCAN+rVV10 in VASP. The learned potential PET-MAD ranked its faces and endings, and with D3 chose the arrangement, and but for magnetic metals and some other magnets set the film's thinning and inner displacements and each slab's far face, which DFT holds as they are. r²SCAN+rVV10 in our DFT code (PAW, 480 eV, dipole correction) relaxed up to 6 Å on each side of the interface, and the same atoms of each slab alone, for up to three pairs of endings. The values are those of the pair with the highest work of separation less the cost of its two cuts, which is the potential's less what the bare slabs gain in DFT.", "check_against_measurements": {"summary": "The works were compared with published values for 30 pairs. The 6 pairs of solid elements, whose values rest on estimated surface energies, were 0.27 J/m² off (root mean square), but the 24 of a metal on a carbide, nitride or boride, mostly measured as liquid drops and then raised by 28% (the median by which the solid metals' calculated surface energies exceed their liquids' measured surface tensions), were 1.3 J/m² too high on average, and their differences hardly beat predicting none (1.15 against 1.26 J/m²). The work functions of 41 faces, nearly all of elements, were 0.31 eV off, and 0.11 eV too low on average. Works between other compounds, and the distance, are unchecked. About a fifth of the library was added after this comparison: most of its magnets, ordered alloys and semimetals, every crystal of over 24 atoms, and those with Pr, Nd or a noble gas.", "properties": {"work of separation": {"bar": "missed, with an error in a change of 1.18 J/m², against a bar of 0.45 and 1.44 for predicting no change", "least_change_taken_as_resolved": "1.45 J/m²"}, "contact potential": {"bar": "missed, with an error in a change of 0.41 eV, against a bar of 0.30 and 0.82 for predicting no change", "least_change_taken_as_resolved": "0.45 eV"}}}, "warnings": ["Nothing tests how far the two crystals would react in time, or whether this interface could be grown. Other faces, endings or oxygen contents can give very different values."], "caution": "Some of these results are doubtful; see the notes after them.", "substrate": {"formula": "SrSn2As2", "space_group": "R-3m", "lattice_lengths_A": [4.23, 4.23, 26.685], "face": "(0001)", "cells_in_the_ending": 1, "outer_planes_before_relaxing": "Sn, As at 1.4 Å", "on_the_relaxed_bare_face": "each element's outermost atom lies at a depth of 0.0 Å for Sn, 1.4 Å for As and 3.4 Å for Sr", "bare_work_function_eV": 3.76}, "film": {"formula": "ZrSi", "space_group": "Cmcm", "lattice_lengths_A": [3.763, 9.933, 3.751], "face": "(010)", "cells_in_the_ending": 1, "outer_planes_before_relaxing": "Si, Zr at 0.7 Å, Zr at 2.7 Å", "on_the_relaxed_bare_face": "each element's outermost atom lies at a depth of 0.0 Å for Si and 0.6 Å for Zr", "note": "The lattice lengths are the unstrained crystal's, and the bare levels the strained film's.", "bare_work_function_eV": 4.53}, "fit": "8 cells of ZrSi(010) on 7 of SrSn₂As₂(0001), with [001] along [10-10], in 108.5 Å² and 166 atoms; the film is strained by −1.6% and −2.3% in the plane and +0.8% along its normal", "values": {"work_of_separation_J_per_m2": 0.89, "shortest_distance_across_A": 2.78, "contact_potential_eV": 0.77}, "standard_errors": {"contact_potential_eV": 0.21}, "definitions": {"work_of_separation_J_per_m2": "The energy to part the interface into two relaxed slabs, with the film still strained.", "shortest_distance_across_A": "The shortest distance between an atom of the substrate and one of the film.", "contact_potential_eV": "The film's work function less the substrate's, on the bare faces that join.", "standard_errors": "Rough allowances for tied endings, a field in a slab, charge in r²SCAN's bands or a semimetal's gap on the k-mesh. They aren't statistical, and leave out the method's own error."}, "search": ["the learned potential PET-MAD, with D3's dispersion, relaxed 32 placings, and has a work of separation of 1.07 J/m² for this one", "SrSn₂As₂ ends, before relaxing and in one cell of its face, in Sn, As at 1.4 Å", "ZrSi ends, before relaxing and in one cell of its face, in Si, Zr at 0.7 Å, Zr at 2.7 Å"], "other_endings": [], "bonding": "shortest distance across 2.78 Å (Si–Sn, the film's atom first); contacts within 1.17 times their covalent radii and 0.7 Å of both atoms' shortest: Si–Sn 3.7 per nm² at 2.78–2.91 Å, Zr–Sn 6.5 per nm² at 2.94–3.17 Å", "structure": {"cell_A": [[0.0, 7.326, 0.0], [-14.804, -3.663, 0.0], [0.0, 0.0, 44.8]], "symbols": "Sn As Sr As Sn Sn As Sr As Sn Sn As Sr As Sn Sn As Sr As Sn Sn As Sr As Sn Sn As Sr As Sn Sn As Sr As Sn Sn As Sr As Sn Sn As Sr As Sn Sn As Sr As Sn Sn As Sr As Sn Sn As Sr As Sn Sn As Sr As Sn Sn As Sr As Sn Si Zr Zr Si Si Zr Zr Si Si Zr Zr Si Si Zr Zr Si Si Zr Zr Si Si Zr Zr Si Si Zr Zr Si Si Zr Zr Si Si Zr Zr Si Si Zr Zr Si Si Zr Zr Si Si Zr Zr Si Si Zr Zr Si Si Zr Zr Si Si Zr Zr Si Si Zr Zr Si Si Zr Zr Si Si Zr Zr Si Si Zr Zr Si Si Zr Zr Si Si Zr Zr Si Si Zr Zr Si Si Zr Zr Si Si Zr Zr Si", "substrate_atoms": 70, "positions_from_the_learned_potential_A": [[-12.69, 2.44, 6.83], [-12.69, 0.0, 8.22], [-10.58, 1.22, 10.15], [-12.69, 2.44, 12.12], [-10.57, 3.66, 13.47], [-10.57, 1.22, 15.71], [-12.69, 2.44, 17.07], [-12.69, 0.02, 19.05], [-10.49, 1.21, 21.02], [-12.56, 2.49, 22.47], [-8.46, 2.44, 6.83], [-8.46, 0.0, 8.22], [-6.35, 1.22, 10.15], [-8.46, 2.44, 12.12], [-6.34, 3.66, 13.47], [-6.34, 1.22, 15.71], [-8.46, 2.44, 17.07], [-8.44, -0.02, 19.0], [-6.29, 1.18, 20.97], [-8.4, 2.43, 22.37], [-10.58, -1.22, 6.83], [-10.57, 3.67, 8.22], [-8.46, 4.89, 10.15], [-10.57, -1.22, 12.12], [-8.46, -0.0, 13.47], [-8.46, 4.88, 15.71], [-10.57, -1.22, 17.07], [-10.59, 3.65, 18.99], [-8.51, 4.85, 20.98], [-10.58, -1.24, 22.33], [-4.23, 2.44, 6.83], [-4.23, 0.0, 8.22], [-2.12, 1.22, 10.15], [-4.23, 2.44, 12.12], [-2.11, 3.66, 13.47], [-2.11, 1.22, 15.71], [-4.23, 2.44, 17.07], [-4.22, -0.01, 18.99], [-2.1, 1.23, 20.96], [-4.23, 2.42, 22.33], [-6.35, -1.22, 6.83], [-6.34, 3.67, 8.22], [-4.23, 4.89, 10.15], [-6.34, -1.22, 12.12], [-4.23, -0.0, 13.47], [-4.23, 4.88, 15.71], [-6.34, -1.22, 17.07], [-6.37, 3.64, 19.0], [-4.32, 4.87, 21.03], [-6.41, -1.23, 22.38], [-0.0, 2.44, 6.83], [-0.0, 0.0, 8.22], [-12.69, -2.44, 10.15], [-14.8, -1.22, 12.12], [-12.69, -0.0, 13.47], [-12.69, -2.44, 15.71], [-14.8, -1.22, 17.07], [-0.0, 0.01, 19.01], [-12.71, -2.44, 20.97], [-14.8, -1.24, 22.35], [-2.12, 6.11, 6.83], [-2.12, 3.67, 8.22], [-0.0, 4.89, 10.15], [-2.11, 6.11, 12.12], [-0.0, 7.33, 13.47], [-14.8, 1.22, 15.71], [-2.11, 6.11, 17.07], [-2.12, 3.68, 19.05], [-14.8, 1.34, 21.26], [-2.24, 6.16, 22.47], [-11.12, 2.32, 37.97], [-9.27, 0.49, 37.42], [-11.11, 2.32, 35.25], [-9.26, 0.49, 34.62], [-9.26, 2.32, 33.06], [-11.12, 0.49, 32.37], [-9.26, 2.32, 30.3], [-11.12, 0.49, 29.6], [-11.11, 2.32, 28.03], [-9.26, 0.49, 27.41], [-11.15, 2.33, 25.24], [-9.27, 0.48, 24.65], [-7.42, 2.32, 37.97], [-5.57, 0.49, 37.42], [-7.41, 2.32, 35.25], [-5.56, 0.49, 34.62], [-5.56, 2.32, 33.06], [-7.41, 0.49, 32.37], [-5.56, 2.32, 30.3], [-7.41, 0.49, 29.6], [-7.41, 2.32, 28.03], [-5.56, 0.48, 27.42], [-7.45, 2.33, 25.23], [-5.55, 0.51, 24.67], [-3.71, 2.32, 37.97], [-1.86, 0.49, 37.42], [-3.71, 2.32, 35.25], [-1.86, 0.49, 34.62], [-1.86, 2.32, 33.06], [-3.71, 0.49, 32.37], [-1.86, 2.32, 30.3], [-3.71, 0.49, 29.6], [-3.71, 2.32, 28.04], [-1.86, 0.48, 27.43], [-3.73, 2.33, 25.25], [-1.84, 0.54, 24.7], [-0.01, 2.32, 37.97], [-12.97, -3.18, 37.42], [-0.01, 2.32, 35.25], [-12.97, -3.17, 34.62], [-12.97, -1.34, 33.06], [-0.01, 0.49, 32.37], [-12.97, -1.34, 30.3], [-0.01, 0.49, 29.6], [-0.01, 2.32, 28.05], [-12.97, -3.18, 27.43], [-0.01, 2.34, 25.27], [-13.0, -3.12, 24.7], [-11.12, -1.35, 37.97], [-9.27, 4.15, 37.42], [-11.11, -1.34, 35.25], [-9.26, 4.15, 34.62], [-9.26, -1.34, 33.06], [-11.12, 4.15, 32.37], [-9.26, -1.34, 30.3], [-11.12, 4.15, 29.6], [-11.12, -1.34, 28.04], [-9.27, 4.15, 27.42], [-11.1, -1.34, 25.25], [-9.29, 4.17, 24.67], [-7.42, -1.35, 37.97], [-5.57, 4.15, 37.42], [-7.41, -1.34, 35.25], [-5.56, 4.15, 34.62], [-5.56, -1.34, 33.06], [-7.41, 4.15, 32.37], [-5.56, -1.34, 30.3], [-7.41, 4.15, 29.6], [-7.42, -1.34, 28.03], [-5.56, 4.15, 27.41], [-7.38, -1.34, 25.23], [-5.57, 4.14, 24.65], [-3.71, 5.98, 37.97], [-1.86, 4.15, 37.42], [-3.71, 5.98, 35.25], [-1.86, 4.15, 34.62], [-1.86, 5.98, 33.06], [-3.71, 4.15, 32.37], [-1.86, 5.98, 30.3], [-3.71, 4.15, 29.6], [-3.72, 5.98, 28.03], [-1.86, 4.16, 27.41], [-3.68, 5.99, 25.24], [-1.86, 4.12, 24.64], [-0.01, 5.98, 37.97], [-12.97, 0.49, 37.42], [-0.01, 5.98, 35.25], [-12.97, 0.49, 34.62], [-12.97, 2.32, 33.06], [-0.01, 4.15, 32.37], [-12.97, 2.32, 30.3], [-0.01, 4.15, 29.6], [-0.01, 5.98, 28.05], [-12.96, 0.5, 27.41], [-0.01, 5.98, 25.3], [-12.97, 0.46, 24.64]], "relaxed_positions_A": [[-12.69, 2.44, 6.83], [-12.69, 0.0, 8.22], [-10.58, 1.22, 10.15], [-12.69, 2.44, 12.12], [-10.57, 3.66, 13.47], [-10.57, 1.22, 15.71], [-12.69, 2.44, 17.07], [-12.67, 0.05, 19.09], [-10.45, 1.22, 21.04], [-12.59, 2.43, 22.55], [-8.46, 2.44, 6.83], [-8.46, 0.0, 8.22], [-6.35, 1.22, 10.15], [-8.46, 2.44, 12.12], [-6.34, 3.66, 13.47], [-6.34, 1.22, 15.71], [-8.46, 2.44, 17.07], [-8.41, -0.01, 19.03], [-6.25, 1.2, 20.96], [-8.36, 2.42, 22.41], [-10.58, -1.22, 6.83], [-10.57, 3.67, 8.22], [-8.46, 4.89, 10.15], [-10.57, -1.22, 12.12], [-8.46, 0.0, 13.47], [-8.46, 4.88, 15.71], [-10.57, -1.22, 17.07], [-10.61, 3.66, 19.03], [-8.55, 4.86, 20.96], [-10.61, -1.25, 22.34], [-4.23, 2.44, 6.83], [-4.23, 0.0, 8.22], [-2.12, 1.22, 10.15], [-4.23, 2.44, 12.12], [-2.11, 3.66, 13.47], [-2.11, 1.22, 15.71], [-4.23, 2.44, 17.07], [-4.19, -0.0, 19.03], [-2.09, 1.25, 20.92], [-4.19, 2.41, 22.34], [-6.35, -1.22, 6.83], [-6.34, 3.67, 8.22], [-4.23, 4.89, 10.15], [-6.34, -1.22, 12.12], [-4.23, 0.0, 13.47], [-4.23, 4.88, 15.71], [-6.34, -1.22, 17.07], [-6.39, 3.65, 19.03], [-4.35, 4.89, 21.05], [-6.45, -1.25, 22.41], [-0.0, 2.44, 6.83], [-0.0, 0.0, 8.22], [-12.69, -2.44, 10.15], [-14.8, -1.22, 12.12], [-12.69, 0.0, 13.47], [-12.69, -2.44, 15.71], [-14.8, -1.22, 17.07], [-0.0, 0.03, 19.01], [-12.72, -2.41, 20.92], [-14.8, -1.26, 22.32], [-2.12, 6.11, 6.83], [-2.12, 3.67, 8.22], [-0.0, 4.89, 10.15], [-2.11, 6.11, 12.12], [0.0, 7.33, 13.47], [-14.8, 1.22, 15.71], [-2.11, 6.11, 17.07], [-2.13, 3.71, 19.09], [-14.8, 1.37, 21.25], [-2.2, 6.08, 22.56], [-11.12, 2.28, 38.05], [-9.27, 0.45, 37.5], [-11.12, 2.28, 35.33], [-9.27, 0.45, 34.7], [-9.27, 2.28, 33.14], [-11.12, 0.45, 32.44], [-9.27, 2.28, 30.37], [-11.12, 0.45, 29.68], [-11.12, 2.28, 28.09], [-9.27, 0.45, 27.47], [-11.15, 2.29, 25.35], [-9.26, 0.45, 24.69], [-7.42, 2.28, 38.05], [-5.57, 0.45, 37.5], [-7.41, 2.28, 35.33], [-5.56, 0.45, 34.7], [-5.56, 2.28, 33.14], [-7.42, 0.45, 32.44], [-5.56, 2.28, 30.37], [-7.42, 0.45, 29.68], [-7.42, 2.28, 28.07], [-5.56, 0.45, 27.48], [-7.46, 2.29, 25.29], [-5.54, 0.47, 24.72], [-3.72, 2.28, 38.05], [-1.87, 0.45, 37.5], [-3.71, 2.28, 35.33], [-1.86, 0.45, 34.7], [-1.86, 2.28, 33.14], [-3.71, 0.45, 32.44], [-1.86, 2.28, 30.37], [-3.71, 0.45, 29.68], [-3.71, 2.28, 28.08], [-1.86, 0.44, 27.46], [-3.74, 2.3, 25.3], [-1.84, 0.49, 24.7], [-0.01, 2.28, 38.05], [-12.97, -3.21, 37.5], [-0.01, 2.28, 35.33], [-12.97, -3.21, 34.7], [-12.97, -1.38, 33.14], [-0.01, 0.45, 32.44], [-12.97, -1.38, 30.37], [-0.01, 0.45, 29.68], [-0.01, 2.28, 28.07], [-12.97, -3.22, 27.47], [-0.01, 2.3, 25.26], [-13.0, -3.18, 24.71], [-11.12, -1.38, 38.05], [-9.27, 4.11, 37.5], [-11.12, -1.38, 35.33], [-9.27, 4.12, 34.7], [-9.27, -1.38, 33.14], [-11.12, 4.12, 32.44], [-9.27, -1.38, 30.37], [-11.12, 4.11, 29.68], [-11.12, -1.38, 28.08], [-9.27, 4.11, 27.47], [-11.09, -1.37, 25.3], [-9.29, 4.13, 24.72], [-7.42, -1.38, 38.05], [-5.57, 4.11, 37.5], [-7.41, -1.38, 35.33], [-5.56, 4.12, 34.7], [-5.56, -1.38, 33.14], [-7.42, 4.12, 32.44], [-5.56, -1.38, 30.37], [-7.42, 4.11, 29.68], [-7.41, -1.38, 28.07], [-5.56, 4.11, 27.47], [-7.37, -1.37, 25.29], [-5.57, 4.11, 24.69], [-3.72, 5.94, 38.05], [-1.87, 4.11, 37.5], [-3.71, 5.95, 35.33], [-1.86, 4.12, 34.7], [-1.86, 5.95, 33.14], [-3.71, 4.12, 32.44], [-1.86, 5.95, 30.37], [-3.71, 4.11, 29.68], [-3.71, 5.94, 28.09], [-1.86, 4.12, 27.44], [-3.69, 5.95, 25.35], [-1.86, 4.11, 24.64], [-0.01, 5.94, 38.05], [-12.97, 0.45, 37.5], [-0.01, 5.95, 35.33], [-12.97, 0.45, 34.7], [-12.97, 2.28, 33.14], [-0.01, 4.12, 32.44], [-12.97, 2.28, 30.37], [-0.01, 4.11, 29.68], [-0.01, 5.94, 28.12], [-12.97, 0.45, 27.44], [-0.01, 5.94, 25.43], [-12.97, 0.44, 24.64]], "largest_force_eV_per_A": 0.069}, "notes_on_the_results": {"warnings": ["SrSn₂As₂ has few states at its Fermi level, which its faces, strain or doping can therefore move, and it's calculated without spin–orbit coupling. On this k-mesh its slab shows a gap of 0.43 eV, within which that level is unsure, and the standard errors allow half of it."]}, "run_times": ["structure search with the learned potential PET-MAD and D3 (166 atoms): 165 s on 16 vCPUs (AMD EPYC).", "r²SCAN+rVV10 relaxation of a slab in our DFT code, 3 runs (70 to 166 atoms): 77 to 481 s each on 16 vCPUs (AMD EPYC, Intel Xeon).", "r²SCAN+rVV10 single point of a slab in our DFT code (166 atoms): 1,306 s on 60 vCPUs (Intel Xeon).", "r²SCAN+rVV10 single point of a slab in our DFT code, 2 runs (70 to 96 atoms): 201 to 219 s each on 16 vCPUs (AMD EPYC)."]}